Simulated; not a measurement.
{"formula": "CrVMo2O6", "space_group": "R3", "property": "surface energy and band edges", "of": {"face": "(0 1 -1 5)", "terminations": ["half a plane of O, with O at 0.25 Å and VMoO at 0.77 Å beneath it as cut", "half a plane of O, with CrMoO at 0.45 Å, O at 0.93 Å and O at 1.23 Å beneath it as cut"]}, "method": {"name": "r²SCAN+U (U = 1 eV on Cr, 1 eV on V and 2.7 eV on Mo) on a slab", "program": "our DFT code"}, "notes": ["The cut leaves half of one plane on each side, and a face that ends in a whole plane can have very different values.", "The slab's two sides differ, so its energy and stress are their means, and any pair of numbers is in the order of the terminations.", "In the slab, the orbitals that have a U started from the crystal's own filling. The free atoms were slightly shaken. The outer ions' other fillings weren't searched, and one may lie lower.", "The slab is bare and stoichiometric. A learned potential (PET-OMat) chose its cut and starting positions, from which r²SCAN+U relaxed it, with its middle held.", "The remaining notes are on the crystal's structure and ground state.", "In r²SCAN+U, our DFT code puts Mo₂O₃, of which our lists have no measured sample, 0.2 eV per Mo below a mixture of Mo and MoO₂, with the metal at its fitted energy. VASP, whose U acts on other orbitals, puts it 0.1 eV above. So the energy of a reaction in which trivalent Mo changes its valence is unsure by a few tenths of an eV per Mo, which can bear on the energy above the hull.", "The gap in r²SCAN+U may be too narrow, but a U on Mo or W can also open a gap in a crystal that is really a metal.", "r²SCAN+U can choose the wrong magnetic order, or give one to a crystal that really has none."], "caution": "Some of these results are doubtful; see the notes after them.", "values": {"mean_surface_energy_J_per_m2": null, "ionisation_energy_eV": null, "electron_affinity_eV": null}, "structure": {"cell": {"a": 5.167, "c": 14.234}, "sites": [["Cr", "3a", 0, 0, 0], ["V", "3a", 0, 0, 0.4971], ["Mo", "3a", 0, 0, 0.1941], ["Mo", "3a", 0, 0, 0.6923], ["O", "9b", 0.0112, 0.3705, 0.2615], ["O", "9b", 0.0219, 0.7051, 0.0935]], "relaxed_in": "r²SCAN+U (U = 1 eV on Cr, 1 eV on V and 2.7 eV on Mo)", "starting_structure": "a calculated one from the Alexandria database", "slab": {"atoms": 100, "thickness_A": 12.0, "surface_cell": {"a": 5.17, "b": 17.68, "gamma": 90.0}}}, "ground_state": {"method": "r²SCAN+U", "program": "our DFT code", "energy_above_hull_meV_per_atom": 29, "magnetic_order": "antiferromagnetic", "kind_of_order_is_decided_in_this_method": false}, "notes_on_the_results": {"notes": ["The slab, or the cell that it's set against, may not have kept the crystal's state of spins and orbitals. So its figures are unreliable, and none is given as a value.", "The cut breaks 10.9 Mo–O (2.11 to 2.13 Å), 5.5 Cr–O (1.98 to 2.07 Å) and 5.5 V–O (1.99 to 2.12 Å) bonds per nm², for the two new faces together.", "The remaining notes are on the crystal's structure and ground state.", "The magnetic order is undecided, since the lowest states are too close to rank with confidence."], "on_the_method": {"known_error": "None applies, since it gives no value."}}, "run_times": {"this_property": ["The learned potential PET-OMat, first guess at the structure, which DFT may not use (20 atoms): 10 s on 4 vCPUs (AMD EPYC).", "The learned potential PET-OMat, screening and relaxations of candidate slabs, 8 runs: from 8 s (at most 96 atoms) to 6.0 min (at most 200 atoms, 7 faces) on 16 vCPUs (AMD EPYC), summing to 17 min.", "Our DFT code, r²SCAN+U single point, 27 runs (spin-polarised): from 20 s (20 atoms, 90 k-points) to 18 min (60 atoms, 121 k-points, cell with vacuum) on 16 vCPUs, summing to 2.8 h.", "Our DFT code, r²SCAN+U single point, 4 runs (20 atoms, spin-polarised): from 23 s (48 k-points) to 37 s (80 k-points) on 4 vCPUs (AMD EPYC), summing to 1.9 min.", "Our DFT code, r²SCAN+U single point, 2 runs (44 k-points, spin-polarised, cell with vacuum): 33 min (120 atoms) and 85 min (160 atoms) on 32 vCPUs (Intel Xeon).", "Our DFT code, r²SCAN+U relaxation in a fixed cell, 10 runs (spin-polarised): from 34 s (20 atoms, 72 k-points, 5 steps) to 13 min (120 atoms, 9 k-points, cell with vacuum, 7 steps) on 16 vCPUs (Intel Xeon), summing to 48 min.", "Our DFT code, r²SCAN+U single point with band energies, 2 runs (120 atoms, 12 k-points, spin-polarised, cell with vacuum): 8.8 min (bands at 22 k-points) and 15 min (bands at 17 k-points) on 16 vCPUs.", "Our DFT code, r²SCAN+U single point with band energies (20 atoms, 32 k-points, bands at 1 k-point, spin-polarised): 11 s on 4 vCPUs (AMD EPYC).", "Our DFT code, HSE06 single point with band energies (20 atoms, 32 k-points, bands at 4 k-points, spin-polarised): 82 s on 16 vCPUs (AMD EPYC).", "Our DFT code, HSE06 single point, unfinished (80 atoms, 8 k-points, spin-polarised, cell with vacuum): 5.0 h on 32 vCPUs (AMD EPYC).", "Our DFT code, HSE06 single point (80 atoms, 4 k-points, spin-polarised, cell with vacuum): 2.4 h on 32 vCPUs (Intel Xeon).", "Together these used 371 vCPU-hours.", "These runs were for 10 cuts of its faces together."]}}